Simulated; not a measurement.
{"formula": "MgHg3Se4", "space_group": "P-43m", "property": "point defect", "of": {"defect": "interstitial H"}, "method": {"name": "HSE06 supercell at one k-point, with the atoms held where r²SCAN+rVV10 left them after a search in PBEsol, and corrected for its size", "program": "VASP 6.6.1, with our DFT code for the band gap and the permittivities, and pydefect 0.10.1 for the correction", "known_error": "Hydrogen's levels were 0.09 eV from measured ones on average in eight semiconductors."}, "notes": ["Charges from +1 to −1 were calculated, in a supercell of 48 atoms whose images lie 10.5 Å apart. There, at one mean-value k-point, away from Γ, VASP relaxed eleven defect structures with PBEsol, and then, with r²SCAN+rVV10, the best at each charge that the defect held. A relaxation stops, often at its first step in the second functional, once it is predicted to gain under 4 meV more in the first or 8 meV in the second, and that gain is counted. One that runs out of steps may have up to 50 meV left. The size correction (after Kumagai and Oba) uses a static permittivity of 18.2, from our DFT code's perturbation theory with r²SCAN. That functional gives this crystal a direct gap of only 0.33 eV, so the permittivity is a rough one, from a coarse k-mesh that avoids the points of high symmetry.", "A shallow level's depth isn't the hybrid's own, since the model takes its mass and permittivity from the study in r²SCAN.", "The remaining notes are on the crystal's structure and ground state.", "The ground state's two gaps alone don't show whether spin–orbit coupling has inverted the bands."], "caution": "Some of these results are doubtful; see the notes after them.", "values": {"host_band_gap_eV": 0.77, "stable_charges": [1, 0], "transition_levels": [{"charges": "+1/0", "above_valence_band_eV": 0.77, "below_conduction_band_eV": 0.0, "kind": "shallow donor"}]}, "structure": {"cell": {"a": 6.089}, "sites": [["Mg", "1a", 0, 0, 0], ["Hg", "3c", 0, 0.5, 0.5], ["Se", "4e", 0.2437, 0.2437, 0.2437]], "relaxed_in": "r²SCAN+rVV10", "starting_structure": "a calculated one, made by putting other elements into a structure from the Materials Project or the Crystallography Open Database and relaxing it with the learned potential PET-OMat"}, "ground_state": {"method": "r²SCAN+rVV10", "program": "our DFT code", "energy_above_hull_meV_per_atom": 37, "magnetic_order": "none"}, "notes_on_the_results": {"notes": ["VASP then ran HSE06 on two of the defect's structures and on the perfect cell, with the atoms held. Those are the states that were stable in r²SCAN or might become so, and the hybrid hasn't tested any other charge. The valence-band top is the perfect cell's highest level, moved by r²SCAN's step from its k-point to the true top, and the gap of 0.8 eV is HSE06's by our DFT code. These values leave out spin–orbit coupling, which narrows the ground state's gap by 0.10 eV.", "As the Fermi level rises through the gap, the defect's charge goes from +1 to 0. (+1/0) is shallow: no deeper state of its electron was found, and a hydrogen-like model with a calculated band mass of 0.072 free-electron masses binds it by under 0.01 eV. No negative state was found to be stable in the gap.", "Counting from the valence-band top, the study from r²SCAN+rVV10's energies, in the same gap, has (+1/0) shallow, under 0.01 eV from the conduction-band bottom by a hydrogen-like model.", "At a charge of +1, it has 1 Se at 1.49 Å, and one Hg atom has moved 0.8 Å away from it.", "Only its likeliest places were calculated, so a lower one may have been missed. With so narrow a gap in r²SCAN the bands are far from parabolic, so the band mass is rough, and so is a shallow level's depth. Only the nearest neighbours are listed, so longer bonds may be left out.", "Another form of this crystal is 1 meV per atom lower, so this one may be unstable to a distortion that this supercell can't hold.", "The remaining notes are on the crystal's structure and ground state.", "In r²SCAN+rVV10, a gap as narrow as this crystal's is often half the real one, or less."]}, "run_times": {"this_property": ["Our DFT code, r²SCAN single point, 2 runs (8 atoms): 5 s (54 k-points) and 7 s (256 k-points) on 4 vCPUs (AMD EPYC).", "Our DFT code, r²SCAN single point with band energies, 3 runs (8 atoms, 5×5×5 k-mesh): from 6 s (bands at 2 k-points) to 10 s (bands at 36 k-points) on 4 vCPUs (AMD EPYC), summing to 25 s.", "Our DFT code, HSE06 single point with band energies (8 atoms, 5×5×5 k-mesh, bands at 1 k-point): 47 s on 16 vCPUs (AMD EPYC).", "Our DFT code, r²SCAN single point with band energies (8 atoms, 5×5×5 k-mesh, bands at 4 k-points): 7 s on 4 vCPUs (AMD EPYC).", "Our DFT code, r²SCAN DFPT permittivity and Born charges with their ground state (8 atoms, 32 k-points): 3.6 min on 4 vCPUs (AMD EPYC).", "Our DFT code, r²SCAN DFPT Γ-point phonons with their ground state (8 atoms, 32 k-points): 11 min on 4 vCPUs (AMD EPYC).", "pydefect, finite-size charge corrections, 14 runs: 2 to 4 s each on 4 vCPUs (AMD EPYC), summing to 41 s.", "Its runs, timed or not, include those on the perfect crystal, and the semilocal search for the defect's structures."]}}